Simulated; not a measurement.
{"property": "charge levels of a point defect", "host": "In₀.₅Ga₀.₅As, with In and Ga in alternate (001) planes (the real alloy is mostly random)", "formula": "InGaAs2", "space_group": "P-4m2", "defect": "an interstitial H", "symbol": "H_i", "method": "The defects' values and the gaps are calculated by DFT, and not measured. The main ones are the hybrid HSE06's, with r²SCAN's beside them where those were obtained. The program is the DFT code (and for some runs version 0.2.0), a plane-wave PAW code, at 420 eV, with one mean-value k-point in each supercell. In every functional the cell is held at r²SCAN's lattice, and the host's sites and the distances between them are r²SCAN's. At each charge r²SCAN relaxed many starts in the small cell (sites, bonds made or broken, spins and random moves), and the best of those in the main cell. HSE06 then relaxed the best few at the charges that might be stable, with further starts where a carrier might settle on one atom. In the main cell the lowest states' energies add r²SCAN's change from that k-point to a 2×2×2 mesh. Charged cells have Kumagai and Oba's correction (Phys. Rev. B 89, 195205), by our own code, with the static permittivity. Band edges are the perfect crystal's in the same functional, a hybrid's from a coarse mesh plus r²SCAN's change to a fine one, and they aren't shifted to the measured gap. As a check of the size, r²SCAN's lowest structures were relaxed again in the large cell. There is no spin–orbit coupling, dispersion term or vibrational energy. Each run's spin is collinear and fixed. Open shells with no net spin were tried only on dangling bonds in a covalent crystal, or where some moments had turned over by themselves. Holes on separate anions were mostly tried only with parallel spins, so their net spin is undecided.", "known_error": "Against 60 measured levels of pairs, most of them in Si and none a deep one in an oxide, this method's HSE06 missed by 0.09 eV on average and by at most 0.42, so close levels or spins may be in the wrong order, and 14 of the 60 came out metastable or at or beyond a band's edge. Against 18 measured binding energies HSE06 missed by 0.21 eV on average and by at most 0.74, nearly always binding too strongly. Other functionals' values weren't checked against measurements. Levels in wide-gap oxides and nitrides are probably less sure, since they move with the share of exact exchange. The large cell moved about 95% of r²SCAN's levels and bindings by 0.09 eV or less, though it tends to move a layered host's further. Searching 61 defects again, with three times the random moves, found a lower state in HSE06 for 5 of them, by 0.2 to 0.5 eV, and at 7 of 183 stable charges.", "definitions": "Each charge has the lowest sites, shape and spin that were found for it, so a level may join states on unlike sites. Levels are thermodynamic. Stable charges, structures and unlabelled values are HSE06's. A level at or just beyond an edge is of a localised state, and may lie inside the real gap, above all where HSE06's is too narrow. Another functional's values are for the same charges, from its own valence band, and may lie outside its own gap. They're left out where no such state was obtained in it, or its lowest isn't counted. A state isn't counted if a carrier has over 30% of its weight spread on the far half of the atoms, so shallow, hydrogen-like levels are missing, and such a donor or acceptor shows as charged across the gap. Nor is one in which the host breaks down at an extreme charge, by joining its anions with more holes than the parts bring or by further atoms leaving their sites, though most that have a milder charge's shape do count, as do most pairs with v_O at +2. Such states weren't searched in full. A state's energy is its cell's less the perfect cell's, with its electrons exchanged at the valence band's top and no reservoir for its atoms. Its nearest atoms are in Å from its middle. An atom's moment is the spin in its share of the cell, which can be a neighbour's dangling bond's. A small v is a vacancy.", "notes_with_values_in_HSE06_unless_they_name_another_method": [], "band_gap_eV": {"HSE06": 0.63, "r2SCAN": 0.29}, "stable_charges_in_HSE06": [1], "charge_transition_levels": [], "states": [{"method": "HSE06, with r²SCAN's change to the finer mesh in its energy", "charge": 1, "stable_for_fermi_levels_eV": [0.0, 0.63], "net_spin_μB": 0, "structure": "One H lies between the sites, with 1 As at 1.53 Å. Of the host's other atoms, these have drawn apart: Ga–As from 2.48 to 3.53 Å.", "energy_eV": {"HSE06": -15.346}, "of_which_Kumagai_Oba_correction_eV": 0.088, "nearest_atoms": ["H 0.00 0.00 0.00", "As -1.20 0.00 -0.96", "Ga 1.76 0.00 0.96", "Ga -3.06 0.00 0.68", "As 1.29 -2.12 2.06", "As 1.29 2.12 2.06", "In -0.83 -2.18 -2.39", "In -0.83 2.18 -2.39", "As 3.47 0.00 -0.76"], "next_state_found": {"method": "HSE06, with r²SCAN's change to the finer mesh in its energy", "higher_by_eV": {"HSE06": 0.06}, "net_spin_μB": 0, "structure": "One H lies between the sites, with 1 As at 1.53 Å. Of the host's other atoms, these have drawn apart: As–In from 2.62 to 3.52 Å."}}, {"method": "HSE06, with r²SCAN's change to the finer mesh in its energy", "charge": 0, "stable_for_fermi_levels_eV": null, "net_spin_μB": 1, "structure": "One H lies between the sites, with 1 As at 1.69 Å and 1 Ga at 1.73 Å. Of the host's other atoms, these have drawn apart: Ga–As from 2.48 to 3.42 Å. Its largest moments, in μB, are 0.28 on As, 0.14 on H and 0.14 on Ga.", "energy_eV": {"HSE06": -14.13}, "of_which_Kumagai_Oba_correction_eV": 0}, {"method": "HSE06, with r²SCAN's change to the finer mesh in its energy", "charge": -1, "stable_for_fermi_levels_eV": null, "net_spin_μB": 0, "structure": "One H lies between the sites, with 1 Ga at 1.65 Å.", "energy_eV": {"HSE06": -13.648}, "of_which_Kumagai_Oba_correction_eV": 0.077}], "search": {"charges_tried": [-1, 0, 1, 2, 3], "r2SCAN_relaxations_in_the_small_cell": 290, "r2SCAN_relaxations_in_the_main_cell": 22, "HSE06_relaxations": 7}, "host_crystal": {"lattice": "relaxed in r²SCAN", "primitive_cell_Å": ["4.1527 0.0000 0.0000", "0.0000 4.1527 0.0000", "0.0000 0.0000 5.9236"], "atoms_Å": ["In 0.0000 0.0000 0.0000", "Ga 2.0764 2.0764 2.9618", "As 0.0000 2.0764 1.5987", "As 2.0764 0.0000 4.3249"], "static_permittivity_in_r2SCAN_xx_yy_zz": [13.7, 13.7, 13.3], "supercells": {"small": {"atoms": 64, "nearest_image_Å": 11.7}, "main": {"atoms": 216, "nearest_image_Å": 17.6, "matrix": [[3, -3, 0], [3, 3, 0], [0, 0, 3]], "k_point": [0.23, -0.23, -0.25]}, "large": {"atoms": 408, "nearest_image_Å": 24.2}}}, "run_times": ["search of many r²SCAN relaxations, four at a time, in the small cell, 5 runs (65 atoms): 1,497 to 2,631 s each on 16 vCPUs (AMD EPYC).", "r²SCAN relaxation, in the main cell, 23 runs: 7 to 23 s each on one H100.", "HSE06 band edges, in the primitive cell (4 atoms): 13 s on 32 vCPUs (AMD EPYC).", "r²SCAN band edges, in the primitive cell, 2 runs (4 atoms): 5 to 14 s each on 32 vCPUs (AMD EPYC).", "HSE06 relaxation, in the main cell, 8 runs: 20 to 66 s each on one H100.", "r²SCAN single point, in the main cell on 2×2×2 k-points, 15 runs: 12 to 24 s each on one H100.", "r²SCAN single point, in the main cell, 7 runs: 5 to 9 s each on one H100.", "r²SCAN relaxation, in the large cell, 3 runs: 15 to 39 s each on one H100.", "r²SCAN relaxation, in the large cell, which ended unfinished: 639 s on 16 vCPUs (AMD EPYC).", "r²SCAN run in the DFT code that was repeated with more memory: 880 s on 60 vCPUs (Intel Xeon)."]}